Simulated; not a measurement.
{"conductor": "Ag (fcc)", "space_group": "Fm-3m (225)", "shape": "a free-standing (111) film", "atoms_in_the_bare_cut's_repeat": "Ag3", "cover_on_the_upper_face": "H", "nominal_thickness_nm_at_r²SCAN's_lattice": 0.71, "series": ["The (111) films of Ag (fcc), with H on the upper face", "Covers on the 0.71 nm (111) film of Ag (fcc)"], "about": "The ballistic conductance counts the channels that are open along the current, with the atoms at rest. It's the most that this perfect periodic structure could pass, with ideal contacts, and isn't a resistivity: a real line conducts far less once it's longer than a mean free path, and roughness can scatter its surface's states most.", "method": "Plane-wave PAW DFT in VASP, in r²SCAN, PBEsol and RPBE, at 450 eV, with the datasets H and Ag, about 13 Å of vacuum and no dipole correction. The structure is r²SCAN's, and in PBEsol and RPBE it's scaled evenly to that method's own bulk volume, without being relaxed again. The self-consistent run, which gives the work function, has a Gaussian smearing of 0.06 eV, and k-points that span 96 Å or more. In its fixed potential we took the bands and their slopes at 1479 k-points in r²SCAN, on a mesh that is 4 times as fine near the Fermi level. Our own script then continued each level linearly across its cell of that mesh, found the chemical potential at 300 K, and averaged the number of open channels over the electrons' energies. The bulk's values are calculated likewise, along the same direction. The nominal thickness is that of a layer that holds the conductor's atoms at the bulk's mean volume for an atom. The adsorption energy is over the bare film and half of a molecule of H2, at 0 K and with no zero-point energy, so a negative one binds. 1 fΩ m² is 10⁻¹⁵ Ω m², and one quantum is 77.5 µS.", "structure_found_by": "It's a flat cut through the crystal. It keeps r²SCAN's bulk lattice along its plane, in the shortest repeat. PBEsol relaxed all its atoms, both as cut and from a shaken start with no symmetry. The shaken one ended no lower, to within 4 meV, so r²SCAN then relaxed the other. Longer repeats and other packings weren't searched, so it needn't be the lowest form, and a real film might reconstruct or break up. One H atom in each 2 of those repeats was then set on the upper face at 6 places in turn, and the whole film was shaken and relaxed in PBEsol. Those ended up to 0.02 eV apart, and r²SCAN relaxed the lowest, in any symmetry that it nearly had and that cost it no energy. Other coverages, other orders and starts beneath the face weren't tried. The cover has one atom in every 2 repeats of the bare film, or 6.9 per nm². It's perfectly ordered, so it changes the bands but scatters nothing. Its atoms lie 2.9 Å apart, in rows that are 5.0 Å apart and run at 60° to [10-1] and 30° to [1-21]. r²SCAN's relaxation has 0.1 eV of smearing, and k-points that span 40 Å or more. With those it also tried a start with parallel moments and one with mixed signs. No moment of 0.1 μB stayed that lowers the cell by 3 meV, so the final runs start with no spin.", "tests": "Our sums gave free electrons' exact conductance within 1% in one, two and three dimensions, but they can miscount at a node or a small gap, usually upwards, unless the mesh there is very fine. Several metals' bulk conductances are within about 1% of those that a second code, our DFT code, gave by another method, and CoSi's and CuAl2's within 3%. A finer mesh moved most tested bulks' by at most about 1%. In seven films, of Cu, Ru, Mo, NiAl, MoP, CoSi and NbAs, a cutoff of 600 eV, 5 Å more vacuum, denser k-points or a finer mesh for the bands moved r²SCAN's conductance by at most 1.1%, its excess energy by 0.4% and its work function by 0.03 eV (0.7%). ", "lab_check": "The conductance hasn't been checked against measurements. The work functions missed our check, on 24 clean faces of ten elements, in films of 1.5 nm or more, against Derry, Kern and Worth's recommended values (as arXiv:1902.07811 quotes them). On average r²SCAN's were 0.28 eV (5.9%) off, PBEsol's 0.20 eV (4.2%) and RPBE's 0.41 eV (8.7%), mostly too low, where our mark was 5%. Their changes between faces were 38 to 43% off, against a mark of 35%, though about 89% had the right sign.", "results": {"r²SCAN": {"ballistic_conductance_along": {"[10-1]": {"in_quanta_of_2e2_over_h_per_nm_of_width": 4.68, "per_area_of_the_cross_section_per_fOhm_m2": 0.51, "the_bulk's_per_fOhm_m2": 0.907, "over_the_bulk's": 0.562, "over_the_bare_film's": 0.533, "quanta_with_the_chemical_potential_shifted_by_eV": {"-0.2": 4.82, "-0.1": 4.73, "+0.1": 4.78, "+0.2": 5.31}, "conductivity_over_the_bulk's_if_all_states_had_one_lifetime": 0.398}, "[1-21]": {"in_quanta_of_2e2_over_h_per_nm_of_width": 5.54, "per_area_of_the_cross_section_per_fOhm_m2": 0.604, "the_bulk's_per_fOhm_m2": 0.868, "over_the_bulk's": 0.696, "over_the_bare_film's": 0.663, "quanta_with_the_chemical_potential_shifted_by_eV": {"-0.2": 5.78, "-0.1": 5.63, "+0.1": 5.6, "+0.2": 6.23}, "conductivity_over_the_bulk's_if_all_states_had_one_lifetime": 0.501}}, "density_of_states_at_the_chemical_potential_per_eV_and_atom_of_the_conductor": 0.228, "the_bulk's_density_of_states": 0.258, "mean_of_the_two_faces'_work_functions_eV": 4.52, "adsorption_energy_eV_per_atom": 0.13}, "PBEsol": {"lengths_scaled_by": 0.9872, "ballistic_conductance_along": {"[10-1]": {"in_quanta_of_2e2_over_h_per_nm_of_width": 4.79, "per_area_of_the_cross_section_per_fOhm_m2": 0.529, "the_bulk's_per_fOhm_m2": 0.925, "over_the_bulk's": 0.572, "over_the_bare_film's": 0.536, "quanta_with_the_chemical_potential_shifted_by_eV": {"-0.2": 5.02, "-0.1": 4.86, "+0.1": 4.92, "+0.2": 5.2}, "conductivity_over_the_bulk's_if_all_states_had_one_lifetime": 0.405}, "[1-21]": {"in_quanta_of_2e2_over_h_per_nm_of_width": 5.56, "per_area_of_the_cross_section_per_fOhm_m2": 0.613, "the_bulk's_per_fOhm_m2": 0.886, "over_the_bulk's": 0.692, "over_the_bare_film's": 0.66, "quanta_with_the_chemical_potential_shifted_by_eV": {"-0.2": 5.89, "-0.1": 5.65, "+0.1": 5.6, "+0.2": 5.92}, "conductivity_over_the_bulk's_if_all_states_had_one_lifetime": 0.488}}, "density_of_states_at_the_chemical_potential_per_eV_and_atom_of_the_conductor": 0.241, "the_bulk's_density_of_states": 0.262, "mean_of_the_two_faces'_work_functions_eV": 4.64, "adsorption_energy_eV_per_atom": -0.02}, "RPBE": {"lengths_scaled_by": 1.0253, "ballistic_conductance_along": {"[10-1]": {"in_quanta_of_2e2_over_h_per_nm_of_width": 4.58, "per_area_of_the_cross_section_per_fOhm_m2": 0.487, "the_bulk's_per_fOhm_m2": 0.867, "over_the_bulk's": 0.562, "over_the_bare_film's": 0.537, "quanta_with_the_chemical_potential_shifted_by_eV": {"-0.2": 4.71, "-0.1": 4.63, "+0.1": 4.8, "+0.2": 5.37}, "conductivity_over_the_bulk's_if_all_states_had_one_lifetime": 0.403}, "[1-21]": {"in_quanta_of_2e2_over_h_per_nm_of_width": 5.38, "per_area_of_the_cross_section_per_fOhm_m2": 0.572, "the_bulk's_per_fOhm_m2": 0.829, "over_the_bulk's": 0.689, "over_the_bare_film's": 0.659, "quanta_with_the_chemical_potential_shifted_by_eV": {"-0.2": 5.58, "-0.1": 5.46, "+0.1": 5.63, "+0.2": 6.36}, "conductivity_over_the_bulk's_if_all_states_had_one_lifetime": 0.501}}, "density_of_states_at_the_chemical_potential_per_eV_and_atom_of_the_conductor": 0.247, "the_bulk's_density_of_states": 0.284, "mean_of_the_two_faces'_work_functions_eV": 4.36, "adsorption_energy_eV_per_atom": 0.32}}, "agreement_on_the_conductance_per_area": {"[10-1]": {"range_across_methods_as_percent_of_their_mean": 8, "it_is": "below the bulk's in every method"}, "[1-21]": {"range_across_methods_as_percent_of_their_mean": 7, "it_is": "below the bulk's in every method"}}, "inside_the_film": {"about": "In r²SCAN. The shares of the conductance along [10-1] weigh each state by its projections on the atoms' spheres, which favour d orbitals.", "layers": 3, "spacings_of_the_top_layers_in_the_bulk_and_here_A": [[2.37, 2.406], [2.37, 2.362]], "the_cover": {"atoms_per_nm2": 6.9, "height_over_the_conductor's_highest_atom_A": 0.81, "bonds_within_1.25_times_its_shortest_A": {"Ag": [1.88, 1.88, 1.92]}, "percent_of_the_conductance": 2.7}, "percent_of_the_conductance_by_layer_from_the_top": [["Ag2", 30.2], ["Ag2", 32.8], ["Ag2", 34.4]]}, "structure_in_r²SCAN": {"repeat_A": [[4.3541, 2.5138, 0.0], [-1.4514, 2.5138, 0.0]], "currents'_directions": {"[10-1]": [1.0, 0.0, 0.0], "[1-21]": [0.0, -1.0, 0.0]}, "atoms_A": [["Ag", 2.972, 1.735, 7.495], ["Ag", 1.539, 0.908, 9.907], ["Ag", 0.076, 0.063, 12.183], ["Ag", 4.439, 4.258, 7.491], ["Ag", 2.985, 3.418, 9.804], ["Ag", 1.497, 2.559, 12.342], ["H", 2.99, 1.746, 13.154]]}, "notes_on_the_results": {"doubts": ["In r²SCAN the cover is unstable to its molecules at this coverage."]}, "run_times": ["r²SCAN relaxation of a bulk crystal, in VASP (1 atoms): 16 s on 16 vCPUs (Intel Xeon).", "r²SCAN bands of a bulk crystal, in VASP (1 atoms): 154 s on 16 vCPUs (AMD EPYC).", "PBEsol relaxation of a bulk crystal, in VASP, 2 runs (1 atoms): 5 to 8 s each on 16 vCPUs (Intel Xeon).", "PBEsol bands of a bulk crystal, in VASP (1 atoms): 69 s on 16 vCPUs (AMD EPYC).", "RPBE relaxation of a bulk crystal, in VASP, 2 runs (1 atoms): 6 to 12 s each on 16 vCPUs (Intel Xeon).", "RPBE bands of a bulk crystal, in VASP (1 atoms): 113 s on 16 vCPUs (Intel Xeon).", "PBEsol relaxation of a film, in VASP, 9 runs (3 to 7 atoms): 25 to 551 s each on 16 vCPUs (AMD EPYC, Intel Xeon).", "r²SCAN relaxation of a film, in VASP, 2 runs (3 to 7 atoms): 132 to 289 s each on 16 vCPUs (AMD EPYC, Intel Xeon).", "r²SCAN single point of a film, in VASP, 5 runs (3 to 7 atoms): 76 to 217 s each on 16 vCPUs (AMD EPYC, Intel Xeon).", "r²SCAN bands of a film, in VASP, 2 runs (3 to 7 atoms): 415 to 2,861 s each on 16 vCPUs (AMD EPYC, Intel Xeon).", "r²SCAN single point of a bulk crystal, in VASP (1 atoms): 225 s on 16 vCPUs (Intel Xeon).", "PBEsol bands of a film, in VASP, 2 runs (3 to 7 atoms): 233 to 1,484 s each on 16 vCPUs (AMD EPYC).", "PBEsol single point of a bulk crystal, in VASP (1 atoms): 108 s on 16 vCPUs (AMD EPYC).", "RPBE bands of a film, in VASP, 2 runs (3 to 7 atoms): 450 to 2,258 s each on 16 vCPUs (Intel Xeon).", "RPBE single point of a bulk crystal, in VASP (1 atoms): 124 s on 16 vCPUs (AMD EPYC).", "r²SCAN relaxation of a molecule, in VASP, 2 runs (2 atoms): 26 to 31 s each on 16 vCPUs (AMD EPYC).", "r²SCAN single point of a molecule, in VASP (2 atoms): 12 s on 16 vCPUs (AMD EPYC).", "PBEsol single point of a film, in VASP (3 atoms): 116 s on 16 vCPUs (Intel Xeon).", "PBEsol relaxation of a molecule, in VASP, 2 runs (2 atoms): 6 to 11 s each on 16 vCPUs (AMD EPYC, Intel Xeon).", "PBEsol single point of a molecule, in VASP (2 atoms): 7 s on 16 vCPUs (AMD EPYC).", "RPBE single point of a film, in VASP (3 atoms): 88 s on 16 vCPUs (AMD EPYC).", "RPBE relaxation of a molecule, in VASP, 2 runs (2 atoms): 6 to 25 s each on 16 vCPUs (AMD EPYC).", "RPBE single point of a molecule, in VASP (2 atoms): 8 s on 16 vCPUs (AMD EPYC)."]}